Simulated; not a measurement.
{"formula": "HfVFe", "space_group": "Amm2", "property": "magnetic ground state among collinear orders", "method": {"name": "r²SCAN", "program": "dft", "known_error": "On metals of V to Ni other than oxides and halides in our tests, it told rightly whether a magnet has a net moment or is an antiferromagnet in 82 of 96, made strong magnets' net moments 14% too large on average, and gave moments to 13 of 22 that have no magnetic order. Its competing phases and elements may have used any of our builds. Put on one zero, their energies agreed within 0.13 meV per atom in nine of ten, but about one magnetic run in fifty ended in another state."}, "notes": ["The moments are spins alone, and a site's is that within a sphere whose radius is about 0.4 of its atom's shortest bond.", "A label such as Hf1 counts that element's sites, in the structure's order.", "The values with spin–orbit coupling rest on a further run, with no atom moved and the spins started along c. All the others leave it out.", "The polarisation is averaged over about 0.1 eV.", "Moments that are too large can reverse the polarisation's sign, as they do in iron.", "r²SCAN puts the magnetic metals Cr, Fe and Co too low in energy beside many of their compounds, so one that has been made can seem unstable, most of all where that element is among its competing phases.", "In our tests r²SCAN made most magnetic metals' net moments too large, a few by over half. A weak moment can be several times too large, and even a large one may not be real."], "caution": "Some of these results are doubtful; see the notes after them.", "structure": {"cell": {"a": 8.275, "b": 5.079, "c": 8.712}, "sites": [["Hf", "4c", 0.1909, 0, 0], ["Hf", "4c", 0.3175, 0, 0.3315], ["V", "4c", 0.2538, 0, 0.6644], ["V", "4d", 0, 0.2444, 0.2576], ["Fe", "2a", 0, 0, 0.5016], ["Fe", "2b", 0.5, 0, 0.8359], ["Fe", "4e", 0.5, 0.244, 0.0801]], "relaxed_in": "r²SCAN", "starting_structure": "a guess, made by putting other elements into another crystal's structure, and relaxing or resizing it with learned potentials"}, "values": {"magnetic_order": "ferrimagnetic", "kind_of_order_is_decided_in_this_method": true, "net_moment_μB_per_formula_unit": 0.81, "magnetisation_T": 0.21, "site_moments_μB": {"Hf1": -0.14, "Hf2": -0.3, "V1": -1.11, "V2": -0.15, "Fe1": 1.65, "Fe2": 2.28, "Fe3": 2.28}, "spin_polarisation_at_fermi_level_percent": 32, "with_spin_orbit": {"sizes_of_spin_moments_μB": {"Hf": {"from": 0.14, "to": 0.3}, "V": {"from": 0.17, "to": 1.12}, "Fe": {"from": 1.63, "to": 2.26}}, "net_spin_moment_μB_per_formula_unit": 0.78}, "without_it_on_the_same_k_points": {"sizes_of_spin_moments_μB": {"Hf": {"from": 0.14, "to": 0.3}, "V": {"from": 0.18, "to": 1.13}, "Fe": {"from": 1.65, "to": 2.27}}, "net_spin_moment_μB_per_formula_unit": 0.76}, "list_of_orders": [{"order": "the ground state's order (spins opposed in none of the Fe2–Fe3 pairs at 2.46 Å, all of the Fe3–V1 pairs at 2.53 Å, all of the Fe2–V1 pairs at 2.53 Å, all of the Fe1–V1 pairs at 2.53 Å and none of the Fe2–Fe3 pairs at 2.58 Å)", "energy_meV_per_magnetic_atom": 0}, {"order": "spins opposed in none of the Fe2–Fe3 pairs at 2.46 Å, all of the Fe3–V1 pairs at 2.53 Å, all of the Fe2–V1 pairs at 2.53 Å, none of the Fe1–V1 pairs at 2.53 Å and none of the Fe2–Fe3 pairs at 2.58 Å (0.8 μB on V)", "energy_meV_per_magnetic_atom": 10.0}, {"order": "spins opposed in half of the Fe2–Fe3 pairs at 2.46 Å, all of the Fe3–V1 pairs at 2.53 Å, all of the Fe2–V1 pairs at 2.53 Å, all of the Fe1–V1 pairs at 2.53 Å and none of the Fe2–Fe3 pairs at 2.58 Å", "energy_meV_per_magnetic_atom": 50}, {"order": "spins opposed in all of the Fe2–Fe3 pairs at 2.46 Å, all of the Fe3–V1 pairs at 2.53 Å, all of the Fe2–V1 pairs at 2.53 Å, all of the Fe1–V1 pairs at 2.53 Å and none of the Fe2–Fe3 pairs at 2.58 Å", "energy_meV_per_magnetic_atom": 54}]}, "ground_state": {"method": "r²SCAN", "program": "dft", "energy_above_hull_meV_per_atom": 10}, "notes_on_the_results": {"notes": ["By their coarse meshes of k-points, the list's energies can be several meV off.", "Another structure of this formula, one from Alexandria in space group Imma, lies 10 meV per atom below the crystal.", "Spins are parallel out to 2.48 Å, and opposed in all of the Fe3–V1 pairs at 2.53 Å and in all of the Fe2–V1 pairs at 2.53 Å.", "This is the lowest state found from 35 collinear starts. The list's distances and energies, per magnetic atom, are from rougher runs with fewer k-points, on the structure relaxed from parallel spins. Some spins of a parallel start turned over by themselves, so there is no relaxed parallel state to compare with. The list leaves out further states, from +66 up. The atoms that count as magnetic here are half of the V and all of the Fe."]}}